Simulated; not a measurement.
{"fragment": "N2H4", "formula": "H4N2", "covered_by": "(Cp)*, 2 in the cell, or 1.3 a nm²", "abbreviations": {"Cp": "cyclopentadienyl, C5H5"}, "face": "Rh(111)", "about": "Part of a network of reactions for the thermal atomic layer deposition of Rh on itself. The slab was cut from the crystal at rev-vdW-DF2's lattice (a = 3.811 Å), and is 6.6 Å thick, with its lowest 50% of atoms held. In rev-vdW-DF2's tests of this slab with Cl, CO and an adatom, a finer k-mesh than the energies' moved an energy of adsorption by up to 0.01 eV (0.6%), a wider cell (where the site was the same) by 0.04 eV (2.1%), and more held layers by 0.06 eV (3.0%), where the percentages are of those energies' mean size. The clean slab has no moment in rev-vdW-DF2, but r²SCAN+rVV10 has a magnetic state that is 3 meV an atom lower, which isn't used.", "method": "Plane-wave PAW DFT in our DFT code. rev-vdW-DF2 made the structures and vibrations, from starts that learned potentials proposed, and r²SCAN+rVV10, optB88-vdW and RPBE are single points on those structures. optB88-vdW is close kin to rev-vdW-DF2, so their agreement shows little. RPBE has no dispersion, so it binds large fragments too weakly, to the slab and to each other. A star marks what is adsorbed. Energies are electronic, with no zero-point energy unless they say so. PET-MAD ran with D3 dispersion. The slab is Rh100, with its lowest 50 atoms held, in a cell of 1.57 nm² by 22.5 Å, with a dipole correction. Its k-mesh is 2×2 shifted for structures and 3×3 for energies, which are extrapolated from a Gaussian smearing of 0.2 eV. Each energy had a search for lower electronic states. rev-vdW-DF2's also tested for a magnet, and the other methods have spin only where it found one. In a bond or a structure the slab's atoms are marked (s) and the layer's (l), and z is from the slab's highest atom under the layer alone. Atoms count as bonded within 1.22 times the sum of their covalent radii plus 0.1 Å, and hollows of different stacking aren't told apart. Wavenumbers are with the slab held still, so by the reduced mass the stretch of a bond to one of its atoms is too low, by up to about half where that atom is much the lighter. The layer is held still too, so the stretch of a heavy atom's bond to one of its light atoms can be several times too low. The layer's copies are spectators, and whatever the equation names is added to them. Every structure has that same count, which stay whole on the slab but are arranged anew, and its energy is taken against the layer alone, as its own search arranged it, which needn't be the lowest way. What is added can squeeze the spectators into the rest of a small cell, which can cost more than on a wide face at this coverage. Only a metal atom that is added, bare or in a complex, may bond to spectators, and not if one of its ligands is their like. Any other bond to one counts as another species, and so as another step. Whether such a layer would form, or last at a process's temperature, isn't tested here.", "the_layer_alone_in_rev-vdW-DF2": {"copies_by_their_bonds": {"C to 1 Rh (×5)": 2}}, "known_errors": ["Against 9 binding energies of H, O and small molecules on Ru, Rh and Ir, derived from measurements, the mean absolute error was 0.33 eV (29% of the mean size) in rev-vdW-DF2, 0.49 (43%) in r²SCAN+rVV10, 0.33 (29%) in optB88-vdW and 0.29 (25%) in RPBE. In rev-vdW-DF2, all of them were too strong. RPBE's error is mostly that of NH₃ and two alkanes, which it binds too weakly or not at all. In rev-vdW-DF2, 7 differences between them of over 0.2 eV (0.61 on average) were 25% off, and 100% had the right sign. So rev-vdW-DF2 missed our pass mark (0.2 eV and 25%, with differences under 50% off and 85% right in sign). Trends between faces are barely tested. No measured case had a halogen, a precursor or a large ligand, or was on Mo or a compound.", "That check is of clean faces. Among spectators only two values were checked, water's binding among O on Ru and CO's barrier to burning among O on Rh (with 0.44 of a layer, against the measured 0.5), and the mean absolute error was 0.18 eV (20% of the mean size) in rev-vdW-DF2, 0.33 (37%) in r²SCAN+rVV10, 0.18 (21%) in optB88-vdW and 0.27 (30%) in RPBE. These are too few for a pass.", "A lower arrangement may exist. A fragment that is no step's reactant has seldom had such a start.", "Of 161 random states and tops on covered faces, a search twice as long from another seed found one lower by over 0.1 eV for 29 (18%), by 1.12 eV at most, and only a higher one for 25. It found one for 1 of the 2 that had none.", "In 14 random cases with no spin in the narrower cells, VASP's r²SCAN+rVV10 gave the saddles' heights over their two ends within 0.008 eV of this program's on average (1.0% of their mean size), and 0.04 eV at worst."], "search": "The learned potential PET-MAD relaxed 73 starts, and then 32 changes to the lowest. Another learned potential relaxed the lowest again. DFT relaxed 4 of the proposed structures.", "reaction": "N2H4(g) → N2H4*", "its_energy_eV": {"covered": {"rev-vdW-DF2": -1.29, "r²SCAN+rVV10": -1.48, "optB88-vdW": -1.26, "RPBE": -0.32, "range": "1.16 eV, 107% of their mean size (0.22 eV without RPBE)", "signs": "agree"}, "clean": {"rev-vdW-DF2": -1.56, "r²SCAN+rVV10": -1.76, "optB88-vdW": -1.52, "RPBE": -0.6}}, "rise_from_the_clean_face_eV": {"rev-vdW-DF2": 0.27, "r²SCAN+rVV10": 0.28, "optB88-vdW": 0.26, "RPBE": 0.28, "range": "0.02 eV, 7% of their mean size (0.02 eV without RPBE)", "signs": "agree"}, "in_rev-vdW-DF2": {"bonded": "N to 1 Rh (×2)", "bonded_on_the_clean_face": "N to 1 Rh (×2)", "bonds_to_the_slab_Å": {"N1–Rh(s)": [2.15], "N4–Rh(s)": [2.15]}, "own_bonds_Å": {"N1–H2": 1.03, "N1–H3": 1.03, "N1–N4": 1.47, "N4–H5": 1.03, "N4–H6": 1.03}, "bader_charge_e": 0.22, "bader_charges_e": {"N1": -0.66, "H2": 0.4, "H3": 0.38, "N4": -0.66, "H5": 0.38, "H6": 0.39}, "work_function_eV": {"the_layer_alone": 4.38, "with_it": 3.66}, "wavenumbers_cm-1": "114 125 174 306 403 488 511 829 1017 1031 1110 1323 1517 1528 3250 3257 3355 3361", "to_the_nearest_spectators_Å": ["H6–H(l) 3.46", "H6–H(l) 3.61"], "structure_Å": "N1 0.00 0.00 1.96; H2 -0.78 -0.63 2.19; H3 0.77 -0.11 2.63; N4 -0.51 1.38 1.96; H5 -1.29 1.48 2.62; H6 0.27 2.00 2.21; Rh(s) 0.42 -0.46 -0.10; Rh(s) -0.92 1.85 -0.09; H(l) -0.94 5.24 2.44; H(l) 3.69 3.12 2.37"}, "notes": ["Some of the clean face's values are from a cell of another width."], "run_times": ["a search for a fragment's layers with the learned potential PET-MAD (160 atoms): 1,438 s on 16 vCPUs (AMD EPYC).", "anneals by molecular dynamics, and relaxations with a learned potential, and not DFT (120 atoms): 133 s on one shared H100.", "relaxations with a learned potential, and not DFT, 2 runs (120 to 126 atoms): 1 to 2 s each on one shared H100.", "rev-vdW-DF2 relaxation of a slab in our DFT code, 8 runs (120 to 126 atoms): 124 to 517 s each on 16 vCPUs (AMD EPYC, Intel Xeon).", "rev-vdW-DF2 single point on a slab in our DFT code, with a search for lower electronic states, 5 runs (120 to 126 atoms): 63 to 3,073 s each on 16 vCPUs (AMD EPYC, Intel Xeon).", "a search for a fragment's poses with the learned potential PET-MAD (106 atoms): 312 s on 16 vCPUs (AMD EPYC).", "a search for a fragment's poses among spectators with the learned potential PET-MAD (126 atoms): 333 s on 16 vCPUs (AMD EPYC).", "r²SCAN+rVV10 single point on a slab in our DFT code, with a search for lower electronic states, 2 runs (120 to 126 atoms): 440 to 813 s each on 16 vCPUs (AMD EPYC, Intel Xeon).", "optB88-vdW single point on a slab in our DFT code, with a search for lower electronic states, 2 runs (120 to 126 atoms): 145 to 219 s each on 16 vCPUs (AMD EPYC).", "RPBE single point on a slab in our DFT code, with a search for lower electronic states, 2 runs (120 to 126 atoms): 152 to 172 s each on 16 vCPUs (Intel Xeon).", "rev-vdW-DF2 force constants of an adsorbate by finite differences in our DFT code (126 atoms): 1,778 s on 16 vCPUs (AMD EPYC)."]}